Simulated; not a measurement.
{"formula": "LiGaS2", "space_group": "Pna2_1", "property": "relaxed structure and ground state", "method": {"name": "MS2", "program": "VASP 6.6.1", "in_general": "The crystal is relaxed with density functional theory in VASP, a plane-wave PAW code, using MS2, a meta-GGA functional, with spin. DFT starts from a learned potential's guess (PET-MAD or PET-OMat) where that lies near the starting structure, and from the starting structure too where the guess goes far. A few collinear magnetic orders are tried wherever a moment survives, and the relaxation keeps the starting symmetry unless such an order lowers it. All this is at 0 K, for perfectly ordered crystals, without zero-point energy, spin–orbit coupling, a Hubbard U or long-range dispersion forces. VASP gives the energies, forces and stresses, and our own optimiser moves the atoms and the cell, with the stress corrected for the finite cutoff. In our tests, runs on one structure settled in states up to 0.17 eV per atom apart, and volumes were up to 8% too small."}, "values": {"volume_Å3_per_atom": 19.93, "density_g_per_cm3": 2.93, "formation_energy_eV_per_atom": -1.119, "band_gap_eV": 3.63, "least_direct_gap_eV": 3.63, "magnetic_order": "none"}, "structure": {"cell": {"a": 6.526, "b": 7.838, "c": 6.235}, "sites": [["Li", "4a", 0.0863, 0.1226, 0], ["Ga", "4a", 0.074, 0.6261, 0.0029], ["S", "4a", 0.0672, 0.6174, 0.3702], ["S", "4a", 0.0934, 0.135, 0.3875]], "relaxed_in": "MS2", "starting_structure": "a measured one from the Crystallography Open Database", "before_relaxation": {"space_group": "Pna2_1", "cell": {"a": 6.513, "b": 7.863, "c": 6.218}, "sites": [["Li", "4a", 0.083, 0.123, 0], ["Ga", "4a", 0.0735, 0.626, 0.0068], ["S", "4a", 0.0662, 0.6164, 0.3734], ["S", "4a", 0.0944, 0.1367, 0.392]]}}, "measured": ["Measured at an unlisted temperature: a = 6.513 Å, b = 7.863 Å and c = 6.218 Å (Isaenko et al., Crystal Research and Technology 38, 379, 2003; COD 1531588). The relaxed volume is 0.1% larger. In the measured cell, the relaxed fractional coordinates put every atom within 0.03 Å of its measured place."], "notes_on_the_results": {"notes": ["Relaxed LiGaS₂: space group Pna2_1, 16 atoms in the primitive cell, 19.93 Å³ per atom, 2.93 g/cm³", "Neighbours: Li has 4 S at 2.40 to 2.44 Å [LiS₄ tetrahedron, angles 107 to 114°]. Ga has 4 S (2 at 2.28 and 2 at 2.29 Å) [GaS₄ tetrahedron]. S1 has 2 Ga at 2.28 and 2.29 Å and 2 Li at 2.40 and 2.41 Å. S2 has 2 Ga at 2.28 and 2.29 Å and 2 Li at 2.42 and 2.44 Å. The shortest Li–Ga distance is 3.73 Å, Ga–Ga 3.80 Å and Li–Li 3.83 Å.", "Formation energy: −1.119 eV per atom, from bcc Li (space group Im-3m), α-Ga (space group Cmce) and orthorhombic S₈ (space group Fddd).", "Magnetism: no moments survive from a start with parallel spins.", "Band gap (MS2): 3.63 eV, direct, at Γ."]}, "run_times": {"this_calculation": ["VASP, MS2 single point (16 atoms, 3×3×3 k-mesh, spin-polarised, light settings): 4.9 min on 4 vCPUs (Intel Xeon).", "VASP, MS2 single point (16 atoms, 72 k-points): 2.2 min on 16 vCPUs (Intel Xeon).", "The learned potential PET-OMat, finite-difference Hessian to precondition DFT's relaxation (16 atoms): 9 s on 4 vCPUs (AMD EPYC).", "VASP, MS2 relaxation (16 atoms, 3×3×3 k-mesh, 3 steps): 4.0 min on 16 vCPUs (Intel Xeon).", "VASP, MS2 single point with band energies (16 atoms, 36 k-points, bands at 59 k-points): 21 min on 16 vCPUs (AMD EPYC).", "Together these used 7.7 vCPU-hours."]}}